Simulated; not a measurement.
{"formula": "YCu3Co4O12", "space_group": "Im-3", "property": "band gap", "method": {"name": "HSE06, without phonons or spin–orbit coupling, but for the values that name the coupling", "program": "dft", "known_error": "In our tests on eight compounds of Cr, Fe, Co or Ni without moments, HSE06's gap was always wider than the measured one, by 0.5 to 2.3 eV, about as much as it lay above plain r²SCAN's."}, "notes": ["If this gap lies between the filled and the empty d levels of Co, HSE06 may overstate it, since in pyrite it sets such levels over 1 eV farther apart than GW does (Zhang and Jiang, 2021, Front. Chem. 9, 747972).", "Coordinates of k are in the reciprocal axes of the conventional cell.", "The remaining notes are on the crystal's structure and ground state.", "r²SCAN binds monovalent Cu in oxides too weakly against divalent Cu and the metal, by about 0.1 eV for each Cu atom in our test against measurement. So it makes Cu₂O unstable against CuO and Cu, though the real one is stable."], "caution": "The crystal's structure or ground state is in some doubt; see the notes after the results.", "structure": {"cell": {"a": 7.091}, "sites": [["Y", "2a", 0, 0, 0], ["Cu", "6b", 0, 0.5, 0.5], ["Co", "8c", 0.25, 0.25, 0.25], ["O", "24g", 0, 0.1727, 0.3053]], "relaxed_in": "r²SCAN+U (U = 2.3 eV on Co)", "starting_structure": "a calculated one from the Materials Project"}, "values": {"band_gap_eV": 2.19, "gap_type": "direct", "valence_top_at": "Γ", "conduction_bottom_at": "Γ", "least_direct_gap_eV": 2.19, "band_gap_with_spin_orbit_eV": 2.16}, "ground_state": {"method": "r²SCAN+U", "program": "dft", "energy_above_hull_meV_per_atom": 13, "band_gap_eV": 0.94, "magnetic_order": "none"}, "notes_on_the_results": {"notes": ["The valence bands are as high at a point near k = (0.22, 0, 0), to within 0.01 eV.", "The gap with spin–orbit coupling is HSE06's, less the 0.03 eV that the coupling takes from the gap in r²SCAN on this structure.", "The remaining notes are on the crystal's structure and ground state.", "One compound that might be among its lowest competing phases, Cu₅Co₁₉O₃₂ (structure by analogy, space group R3m, with 56 atoms in its primitive cell), went uncalculated, so the energy above the hull may be too low."]}, "run_times": {"this_property": ["HSE06 single point with band energies (20 atoms, 108 k-points, bands at 6 k-points): 46 s on 16 vCPUs (AMD EPYC).", "r²SCAN single point, 2 runs (20 atoms): 8 s (4×4×4 k-mesh) and 13 s (6×6×6 k-mesh) on 4 vCPUs (AMD EPYC).", "r²SCAN single point with band energies (20 atoms, 5×5×5 k-mesh, bands at 59 k-points): 9 s on 16 vCPUs (AMD EPYC).", "r²SCAN single point with band energies (20 atoms, 5×5×5 k-mesh, bands at 2 k-points): 9 s on 4 vCPUs (AMD EPYC).", "r²SCAN+SOC single point with band energies (20 atoms, 5×5×5 k-mesh, with a search for the band edges over many further k-points): 7 s on 16 vCPUs (AMD EPYC).", "Together these used 19 vCPU-minutes.", "Of these, the runs added for a hybrid functional (methods run: HSE06) used 12 vCPU-minutes.", "Of these, the runs added for a study of the band edges with spin–orbit coupling (methods run: r²SCAN, r²SCAN+SOC) used 6.3 vCPU-minutes.", "A calculation may also rest on runs that weren't added for it."]}}